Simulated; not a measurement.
{"formula": "PdIrTe6", "space_group": "R-3", "property": "electric field gradients and quadrupole couplings", "method": {"name": "r²SCAN+rVV10", "program": "our DFT code", "known_error": "These runs use's own PAW data, which differ from the ground state's."}, "notes": ["The gradients are for atoms at rest. Vzz is the tensor's principal value of largest size. A coupling is the size of eQVzz/h, for the isotope's tabulated quadrupole moment Q (Stone, IAEA, INDC(NDS)-0833, 2021).", "Spin–orbit coupling is left out, which can move the gradients at and beside Ir and Te. In our tests it moved some heavy elements' by next to nothing, and Bi's in Bi₂Se₃ by over half."], "caution": "Some of these results are doubtful; see the notes after them.", "structure": {"cell": {"a": 6.596, "c": 16.089}, "sites": [["Pd", "3a", 0, 0, 0], ["Ir", "3b", 0, 0, 0.5], ["Te", "18f", 0.0082, 0.3044, 0.2507]], "relaxed_in": "r²SCAN+rVV10", "starting_structure": "a calculated one from the Alexandria database"}, "values": {"sites": {"Pd": {"Vzz_1e21_V_per_m2": -1.96, "asymmetry": 0.0, "isotope": "105Pd", "quadrupole_coupling_size_MHz": 31.3, "highest_NQR_line_MHz": 9.39}, "Ir": {"Vzz_1e21_V_per_m2": -3.33, "asymmetry": 0.0, "Vzz_axis": "along c", "isotope": "191Ir", "quadrupole_coupling_size_MHz": 65.8, "highest_NQR_line_MHz": 32.9}, "Te": {"Vzz_1e21_V_per_m2": -16.8, "asymmetry": 0.46}}}, "ground_state": {"method": "r²SCAN+rVV10", "program": "our DFT code", "energy_above_hull_meV_per_atom": 87, "magnetic_order": "none"}, "notes_on_the_results": {"notes": ["By Löwdin's projections in our DFT code, Ir's d orbitals hold 8.11 electrons, and dxy + dx²−y² − (dxz + dyz)/2 − dz² is −0.10, with z along the axis of Vzz. These counts move charge from anions to cations, so they compare only between sites with like neighbours, and to about 0.03 electron. A positive imbalance makes Vzz more positive, but uneven p orbitals, which aren't counted, often outweigh it.", "The gradient at Pd is what is left of large parts that cancel. In our repeats of gradients over 0.3 × 10²¹ V/m² that passed our other checks, our DFT code's and VASP's sizes differed by over a quarter at 3 of 36 sites of Pd.", "The gradient at Ir is less sure than the known error says.", "At Pd and Te, a coarser mesh of k-points may change the gradient by up to a quarter, or by 0.04 × 10²¹ V/m² where it is small."]}, "run_times": {"this_property": ["Our DFT code, r²SCAN+rVV10 single point with electric field gradients (8 atoms, 2,000 k-points): 26 s on 16 vCPUs (Intel Xeon).", "Our DFT code, r²SCAN+rVV10 single point with electric field gradients on a coarser k-mesh as a check (8 atoms, 10×10×10 k-mesh): 46 s on 4 vCPUs (Intel Xeon).", "Our DFT code, r²SCAN+rVV10 single point (8 atoms, 432 k-points): 10 s on 16 vCPUs (AMD EPYC).", "Together these used 13 vCPU-minutes."]}}